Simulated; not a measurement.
{"formula": "Ca2CuGa7", "space_group": "P-4m2", "property": "relaxed structure and formation energy", "method": {"name": "r²SCAN", "program": "dft", "known_error": "On alloys and other crystals with few anions or none in our tests, it missed measured formation enthalpies by 0.05 eV per atom and volumes by 1.5% on average. Its competing phases and elements may have used any of our builds. Put on one zero, their energies agreed within 0.13 meV per atom in nine of ten, but about one magnetic run in fifty ended in another state."}, "notes": ["A learned potential took the relaxation's first steps, and DFT finished it. No distortion of lower symmetry was looked for, except any that an order of spins or orbitals brings, so the crystal may be unstable against one.", "The hull is built from a list of measured and predicted phases of these elements, in the same method. Most of those were relaxed by a learned potential and then loosely by DFT, which in a few left the potential's cell as it was.", "In our tests the cohesive energies of 22 transition metals missed by 0.4 eV per atom on average, and a compound carries its elements' errors in proportion.", "The states at the Fermi level are averaged over about 0.1 eV.", "A label such as Ga1 counts that element's sites, in the structure's order.", "The formation energy is relative to fcc Ca, fcc Cu and α-Ga."], "structure": {"cell": {"a": 4.177, "c": 10.853}, "sites": [["Ca", "2g", 0, 0.5, 0.2408], ["Cu", "1a", 0, 0, 0], ["Ga", "1b", 0.5, 0.5, 0], ["Ga", "1c", 0.5, 0.5, 0.5], ["Ga", "1d", 0, 0, 0.5], ["Ga", "2g", 0, 0.5, 0.642], ["Ga", "2g", 0, 0.5, 0.8701]], "relaxed_in": "r²SCAN", "before_relaxation": {"source": "a calculated one from the Alexandria database", "space_group": "P-4m2", "cell": {"a": 4.237, "c": 10.959}, "sites": [["Ca", "2g", 0, 0.5, 0.2418], ["Cu", "1a", 0, 0, 0], ["Ga", "1b", 0.5, 0.5, 0], ["Ga", "1c", 0.5, 0.5, 0.5], ["Ga", "1d", 0, 0, 0.5], ["Ga", "2g", 0, 0.5, 0.6421], ["Ga", "2g", 0, 0.5, 0.8695]]}}, "values": {"formation_energy_eV_per_atom": -0.423, "energy_above_hull_meV_per_atom": 10, "cohesive_energy_eV_per_atom": 3.22, "band_gap_eV": 0.0, "states_at_fermi_level_per_eV_per_atom": 0.22, "unenhanced_sommerfeld_coefficient_mJ_per_K2_per_mol_of_atoms": 0.51, "density_g_per_cm3": 5.54, "volume_Å3_per_atom": 18.93, "magnetic_order": "none", "dimensions_of_bonding": 3, "is_polar": false, "nearest_neighbours_Å": {"Ga–Ga": 2.48, "Cu–Ga": 2.52, "Ca–Ga": 3.19}, "neighbours": {"Ca": "14 Ga at 3.19 to 3.50 Å and 2 Cu at 3.35 Å", "Cu": "8 Ga (4 at 2.52 and 4 at 2.95 Å) and 4 Ca at 3.35 Å [distorted cuboctahedron]", "Ga1": "4 Ga at 2.52 Å, 4 Cu at 2.95 Å and 4 Ca at 3.35 Å [distorted cuboctahedron]", "Ga2 and Ga3": "8 Ga (4 at 2.60 and 4 at 2.95 Å) and 4 Ca at 3.50 Å [distorted cuboctahedron]", "Ga4": "5 Ga (1 at 2.48 and 4 at 2.60 Å) and 4 Ca at 3.22 Å", "Ga5": "3 Ga (1 at 2.48 and 2 at 2.52 Å), 2 Cu at 2.52 Å and 4 Ca at 3.19 Å"}, "lowest_mixture_of_other_formulas": [{"formula": "CaGa4", "space_group": "I4/mmm", "share_of_atoms": 0.5, "formation_energy_eV_per_atom": -0.422, "structure_is_from": "the Materials Project"}, {"formula": "CaCuGa3", "space_group": "Cmcm", "share_of_atoms": 0.5, "formation_energy_eV_per_atom": -0.424, "structure_is_from": "Alexandria"}], "energy_above_that_mixture_meV_per_atom": 0}, "notes_on_the_results": {"notes": ["The crystal lies 10 meV per atom above another structure of this formula, one built by analogy with a form of Ca₂AuGa₇, in space group P4mm. That structure has a formation energy of −0.433 eV per atom and 18.9 Å³ per atom, and is listed with 10 atoms in its primitive cell. On its own mesh of k-points, that structure's gap is zero in r²SCAN.", "The relaxed crystal is itself among the listed phases, one built by analogy with a form of Ca₂AgGa₇.", "No moments survive from a start with parallel spins."]}, "run_times": {"relaxation_and_ground_state": ["The learned potential PET-MAD, first guess at the structure, which DFT may not use (10 atoms): 10 s on 4 vCPUs (AMD EPYC).", "r²SCAN single point, 4 runs (10 atoms): from 13 s (196 k-points, light settings) to 25 s (432 k-points) on 4 vCPUs (AMD EPYC), summing to 82 s.", "r²SCAN relaxation (10 atoms, 196 k-points, 6 steps): 29 s on 4 vCPUs (AMD EPYC).", "r²SCAN single point with band energies (10 atoms, 256 k-points, bands at 115 k-points): 12 s on 16 vCPUs (AMD EPYC).", "Together these used 11 vCPU-minutes."]}}